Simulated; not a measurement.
{"formula": "Cs2Ni3S4", "space_group": "Fmmm", "property": "relaxed structure and formation energy", "method": {"name": "r²SCAN", "program": "dft", "known_error": "On compounds other than oxides and halides in our tests, it missed measured formation enthalpies by 0.06 eV per atom and volumes by 1.6% on average. Its competing phases and elements may have used any of our builds. Put on one zero, their energies agreed within 0.13 meV per atom in nine of ten, but about one magnetic run in fifty ended in another state."}, "notes": ["A learned potential took the relaxation's first steps, and DFT finished it. No distortion of lower symmetry was looked for, except any that an order of spins or orbitals brings, so the crystal may be unstable against one.", "The hull is built from a list of measured and predicted phases of these elements, in the same method. Most of those were relaxed by a learned potential and then loosely by DFT, which in a few left the potential's cell as it was.", "In our tests the cohesive energies of 22 transition metals missed by 0.4 eV per atom on average, and a compound carries its elements' errors in proportion.", "A label such as Ni1 counts that element's sites, in the structure's order.", "The formation energy is relative to bcc Cs, ferromagnetic fcc Ni and orthorhombic S₈.", "The gap in r²SCAN is typically 20 to 30% too narrow, by our tests."], "structure": {"cell": {"a": 5.916, "b": 10.046, "c": 14.872}, "sites": [["Cs", "8i", 0, 0, 0.337], ["Ni", "4a", 0, 0, 0], ["Ni", "8e", 0.25, 0.25, 0], ["S", "16m", 0, 0.1676, 0.0953]], "relaxed_in": "r²SCAN", "before_relaxation": {"source": "a calculated one from the Materials Project", "space_group": "Fmmm", "cell": {"a": 5.975, "b": 10.134, "c": 14.692}, "sites": [["Cs", "8i", 0, 0, 0.3389], ["Ni", "4a", 0, 0, 0], ["Ni", "8e", 0.25, 0.25, 0], ["S", "16m", 0, 0.1677, 0.0964]]}}, "values": {"formation_energy_eV_per_atom": -0.899, "energy_above_hull_meV_per_atom": 0, "cohesive_energy_eV_per_atom": 3.91, "band_gap_eV": 1.15, "gap_is_direct": false, "least_direct_gap_eV": 1.32, "density_g_per_cm3": 4.28, "volume_Å3_per_atom": 24.55, "magnetic_order": "none", "dimensions_of_bonding": 3, "is_polar": false, "nearest_neighbours_Å": {"Ni–S": 2.2, "Cs–S": 3.49}, "neighbours": {"Cs": "8 S (2 at 3.49, 4 at 3.55 and 2 at 3.97 Å), 6 Ni (4 at 3.79 and 2 at 3.82 Å) and 2 Cs at 3.93 Å", "Ni1": "4 S at 2.20 Å [NiS₄ square, angles 80 to 100°]", "Ni2": "4 S at 2.21 Å [NiS₄ square, angles 80 to 100°]", "S": "3 Ni (1 at 2.20 and 2 at 2.21 Å) and 4 Cs (1 at 3.49, 2 at 3.55 and 1 at 3.97 Å)"}, "shortest_distances_of_other_pairs_Å": {"Ni–Ni": 2.91}, "lowest_mixture_of_other_formulas": [{"formula": "CsNi2S3", "space_group": "P-3m1", "share_of_atoms": 0.444, "formation_energy_eV_per_atom": -0.766, "structure_is_from": "Alexandria"}, {"formula": "CsNi2S2", "space_group": "I4/mmm", "share_of_atoms": 0.37, "formation_energy_eV_per_atom": -0.731, "structure_is_by_analogy": true}, {"formula": "Cs2NiS2", "space_group": "C2/m", "share_of_atoms": 0.185, "formation_energy_eV_per_atom": -0.987, "structure_is_by_analogy": true}], "energy_above_that_mixture_meV_per_atom": -105}, "notes_on_the_results": {"notes": ["Through its 4 S, each Ni shares edges with 4 Ni. That count leaves out Cs.", "The strongest bonds, judged by their lengths, form a three-dimensional network, which would be layers without the Cs–S bonds of 3.97 Å or more.", "Another structure of this formula, one from the Materials Project in space group P6_3/mmc, lies 1 meV per atom below the crystal, which counts as a tie, and its volume is about 2% larger.", "The relaxed crystal is itself among the listed phases, one from the Materials Project, and the Materials Project or the COD lists a sample in its space group.", "No moments survive from a start with parallel spins.", "The band gap is indirect, from a point near k = (0.69, 0.01, 0.04) to a point near k = (0.38, 0.04, 1). The least direct gap lies at a point near k = (0.17, 0.62, 1). Here k is in the reciprocal axes of the conventional cell."]}, "run_times": {"relaxation_and_ground_state": ["r²SCAN single point, 2 runs (9 atoms): 10 s (48 k-points, spin-polarised) and 11 s (192 k-points) on 4 vCPUs (AMD EPYC).", "r²SCAN relaxation (9 atoms, 48 k-points, 4 steps): 12 s on 4 vCPUs (AMD EPYC).", "r²SCAN single point with band energies, 3 runs (9 atoms, 48 k-points): from 11 s (bands at 61 k-points) to 14 s (bands at 74 k-points) on 4 vCPUs (AMD EPYC), summing to 38 s.", "Together these used 4.7 vCPU-minutes."]}}